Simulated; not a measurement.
{"material": "amorphous Sb₁₀Si₇Te₈₃", "family": "chalcogenide glasses", "design": {"Ge": 0, "As": 0, "Sb": 10, "Si": 7, "Ga": 0, "chalcogens": {"Te": 100}}, "nominal_atomic_percent": {"Sb": 10, "Si": 7, "Te": 83.0}, "method": "A learned potential (a NEP fitted to r²SCAN-D3) cooled 16 melts of about 400 atoms from 1400 K at 0.5 K/ps in LAMMPS. The melts were cooled under 0.1 GPa, which was then released. The densities and neighbours are the potential's, at 300 K, over the 16 that stayed amorphous. The mean coordination counts an atom's neighbours, which lie within 1.18 times the sum of the covalent radii. The neighbours are counted in the same way. The rest are means over small cells, which the potential quenched faster. r²SCAN-D3 in the DFT code relaxed the atoms without spin, in a cell whose volume the potential had set, and HSE06 was run on the result. A gap lies between a cell's highest filled and lowest empty levels at Γ. The gap without tail states leaves about four orbitals per hundred atoms out of each band. The formation energy is from the elements' crystals, with no correction. The quench is many orders of magnitude faster than any real melt's, and the glass has no hydrogen or pores, so a deposited film may be denser or lighter. This composition may crystallise or unmix when it is really melted. In tests r²SCAN-D3 lowered the potential's resting cells by 20 to 75 meV/atom, so the potential's structures are approximate. No glass with Sb and without Ge was compared with measurements. In such selenides this potential has given Sb four Se at 2.72 Å, where measured Ge–Ga–Sb–Se glasses have three at 2.58 Å, so this network may be its artefact.", "check_against_measurements": {"summary": "This method's density was compared with 44 bulk chalcogenide glasses. It was 5% low on average and 12% low at worst, and a change between any two was off by 4.4% (root mean square). Between like glasses of one series it did no better than keeping the volume of an atom constant. The error follows the composition, for a reason that is unchecked. Ge–As–Se glasses with at most 25% Ge and at least 60% Se were 6 to 10% too light and GeS₂ 12%, while selenides with 33 to 40% Ge were within 2%, glasses with Ga within about 3%, and tellurides 0 to 5% too light. The number density is the same quantity over the known mean mass, so it has the same errors. No deposited film was compared, and nor was any gap, formation energy or coordination number.", "properties": {"density": {"bar": "met", "least_change_taken_as_resolved": "13%"}, "number density": {"bar": "met", "least_change_taken_as_resolved": "13%"}}}, "density_g_per_cm3": {"mean": 5.622, "standard_error": 0.004}, "atoms_per_nm3": {"mean": 28.204, "standard_error": 0.02}, "mean_coordination": {"mean": 2.7, "standard_error": 0.012}, "formation_energy_ev_per_atom": {"mean": 0.068, "standard_error": 0.003}, "r2scan_gap_ev": {"mean": 0.254, "standard_error": 0.057}, "r2scan_gap_without_tail_states_ev": {"mean": 0.914, "standard_error": 0.053}, "hse06_gap_ev": {"mean": 0.38, "standard_error": 0.077}, "hse06_gap_without_tail_states_ev": {"mean": 1.196, "standard_error": 0.066}, "each_glass_density_g_per_cm3": [5.634, 5.634, 5.617, 5.609, 5.639, 5.64, 5.603, 5.595, 5.631, 5.644, 5.634, 5.598, 5.61, 5.612, 5.621, 5.636], "neighbours": {"Sb": {"Sb": {"number": 0.006, "distance_angstrom": 2.98}, "Si": {"number": 0.006, "distance_angstrom": 2.659}, "Te": {"number": 3.795, "distance_angstrom": 2.972}}, "Si": {"Sb": {"number": 0.009, "distance_angstrom": 2.659}, "Si": {"number": 0.116, "distance_angstrom": 2.356}, "Te": {"number": 3.875, "distance_angstrom": 2.544}}, "Te": {"Sb": {"number": 0.457, "distance_angstrom": 2.972}, "Si": {"number": 0.327, "distance_angstrom": 2.544}, "Te": {"number": 1.672, "distance_angstrom": 2.936}}}, "small_cells": {"asked": 6, "relaxed": 6, "with_hse06": 6, "whose_relaxation_ended_early": 0, "with_crystalline_order": 0}, "run_times": ["a learned potential's quench at 0.5 K/ps in LAMMPS, 4 melts to a run, 4 runs (400 atoms): 3,773 to 4,856 s each on 4 vCPUs (AMD EPYC, Intel Xeon).", "a learned potential's quench of 6 small cells in LAMMPS (81 atoms): 217 s on 4 vCPUs (AMD EPYC).", "r²SCAN-D3 relaxation, 6 runs (79 to 81 atoms): 189 to 1,057 s each on 16 vCPUs (AMD EPYC, Intel Xeon).", "r²SCAN-D3 single point, 6 runs (79 to 81 atoms): 9 to 27 s each on 16 vCPUs (AMD EPYC, Intel Xeon).", "HSE06 single point, 6 runs (79 to 81 atoms): 24 to 91 s each on 16 vCPUs (AMD EPYC, Intel Xeon)."]}